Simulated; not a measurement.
{"formula": "Ba4LaTiNb3O15", "space_group": "P3m1", "property": "dielectric response", "method": {"name": "r²SCAN perturbation theory, at 0 K", "program": "dft"}, "notes": ["The indices and the reflectance, at normal incidence, hold well below the gap and above the vibrations, and the polarisability is by Clausius and Mossotti's relation. A single permittivity is a mean over directions, and the single index and the reflectance follow from the mean electronic permittivity. The principal indices are listed lowest first, and the birefringence is their spread.", "Tensors have x along a and y in the plane of a and b, and a Born tensor is that of the atom at its site's listed position, with a row for each direction of the field. An element's sites are numbered in the structure's order.", "The listed frequencies are harmonic, at Γ and transverse, with each degenerate set given once, and a negative one is imaginary. Stability away from Γ wasn't calculated.", "The remaining notes are on the crystal's structure and ground state.", "In a wide-gap oxide of Ti, V, Nb, Ta, Mo or W, the gap in r²SCAN is typically 0 to 15% below the measured edge of absorption, by our tests."], "caution": "Some of these results are doubtful; see the notes after them.", "values": {"static_permittivity": null, "electronic_permittivity": 4.91, "ionic_permittivity": null, "refractive_index": 2.21, "principal_refractive_indices": [2.116, 2.262, 2.262], "birefringence": 0.146, "reflectance_below_the_gap": 0.143, "electronic_polarisability_Å3_per_formula_unit": 45.0, "static_permittivity_tensor": null, "electronic_permittivity_tensor": [[5.12, 0, 0], [0, 5.12, 0], [0, 0, 4.48]], "born_charges_e": [{"site": "Ba1", "mean": 3.14, "tensor": [[2.85, 0, 0], [0, 2.85, 0], [0, 0, 3.71]]}, {"site": "Ba2", "mean": 2.76, "tensor": [[2.95, 0, 0], [0, 2.95, 0], [0, 0, 2.39]]}, {"site": "Ba3", "mean": 3.13, "tensor": [[2.88, 0, 0], [0, 2.88, 0], [0, 0, 3.64]]}, {"site": "Ba4", "mean": 2.59, "tensor": [[2.86, 0, 0], [0, 2.86, 0], [0, 0, 2.06]]}, {"site": "La", "mean": 4.26, "tensor": [[4.59, 0, 0], [0, 4.59, 0], [0, 0, 3.58]]}, {"site": "Ti", "mean": 6.37, "tensor": [[7.06, 0, 0], [0, 7.06, 0], [0, 0, 4.99]]}, {"site": "Nb1", "mean": 7.27, "tensor": [[7.66, 0, 0], [0, 7.66, 0], [0, 0, 6.49]]}, {"site": "Nb2", "mean": 5.96, "tensor": [[6.38, 0, 0], [0, 6.38, 0], [0, 0, 5.1]]}, {"site": "Nb3", "mean": 6.27, "tensor": [[7.03, 0, 0], [0, 7.03, 0], [0, 0, 4.77]]}, {"site": "O1", "mean": -3.0, "tensor": [[-3.78, 1.03, 1.42], [1.03, -2.6, -0.82], [1.15, -0.66, -2.63]]}, {"site": "O2", "mean": -2.64, "tensor": [[-3.28, 0.85, 0.35], [0.85, -2.3, -0.2], [0.57, -0.33, -2.33]]}, {"site": "O3", "mean": -2.87, "tensor": [[-3.55, 0.97, 1.39], [0.97, -2.43, -0.81], [1.19, -0.69, -2.63]]}, {"site": "O4", "mean": -2.47, "tensor": [[-2.98, 0.71, 0.68], [0.71, -2.16, -0.39], [0.76, -0.44, -2.28]]}, {"site": "O5", "mean": -2.93, "tensor": [[-3.73, 0.9, 1.3], [0.9, -2.7, -0.75], [1.0, -0.58, -2.37]]}], "infrared_active_frequencies_cm-1": [-74, 43, 78, 87, 92, 99, 105, 116, 118, 122, 141, 153, 160, 171, 172, 184, 224, 234, 241, 263, 302, 307, 320, 340, 356, 390, 416, 419, 426, 442, 448, 485, 521, 534, 552, 646, 689, 739, 776, 820, 853], "permittivity_that_each_adds": null, "other_optical_frequencies_cm-1": [-97, 108, 203, 225, 274], "highest_polar_longitudinal_frequency_cm-1": 856}, "structure": {"cell": {"a": 5.74, "c": 11.68}, "sites": [["Ba", "1a", 0, 0, 0], ["Ba", "1a", 0, 0, 0.3691], ["Ba", "1b", "1/3", "2/3", 0.1486], ["Ba", "1c", "2/3", "1/3", 0.5771], ["La", "1b", "1/3", "2/3", 0.7879], ["Ti", "1a", 0, 0, 0.6806], ["Nb", "1b", "1/3", "2/3", 0.4761], ["Nb", "1c", "2/3", "1/3", 0.259], ["Nb", "1c", "2/3", "1/3", 0.8844], ["O", "3d", 0.1695, 0.8305, 0.5827], ["O", "3d", 0.4967, 0.5033, 0.9532], ["O", "3d", 0.4977, 0.5023, 0.3844], ["O", "3d", 0.8311, 0.1689, 0.1858], ["O", "3d", 0.8359, 0.1641, 0.7691]], "relaxed_in": "r²SCAN", "starting_structure": "a calculated one from the Materials Project"}, "ground_state": {"method": "r²SCAN", "program": "dft", "energy_above_hull_meV_per_atom": 15, "magnetic_order": "none"}, "notes_on_the_results": {"notes": ["The static permittivity is too unsure to count as a result. A vibration at Γ is imaginary, at 97i cm⁻¹, so in r²SCAN the crystal would distort, unless zero-point motion or heat holds it. The ions' response holds only at a minimum. Moving the atoms along the vibration at 97i cm⁻¹ would lower the space group to P3. From the electrons and the real vibrations alone, the static permittivity would be 156 in the plane of a and b and 27.6 along c, with a mean of 113. That leaves out a polar vibration that came out imaginary or at zero, so a real crystal's value may be far higher for a field along that vibration's dipole.", "The lowest optical vibration's kinetic energy is 100% O, and the highest one's 95% O.", "By site, the lowest vibration's kinetic energy is 69% O5 and 23% O2.", "The remaining notes are on the crystal's structure and ground state.", "Learned potentials relaxed some other structures of this formula and put them higher, and DFT didn't calculate them, so one may still be lower."], "on_the_method": {"known_error": "In our tests against measurements, in r²SCAN, electronic permittivities under 5, in transition metals' compounds, were typically 10% off (4 crystals)."}}, "run_times": {"this_property": ["r²SCAN DFPT Γ-point phonons, permittivity and Born charges with their ground state (24 atoms, 36 k-points, further k-points of its own for the field's response): 1.8 min on 16 vCPUs (Intel Xeon)."]}}